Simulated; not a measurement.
{"material": "amorphous La₀.₆Hf₀.₄O₁.₇ on GaN", "family": "amorphous insulators on GaN and silicon carbide", "design": {"channel": "GaN", "host": "La", "guest": "Hf", "share": 0.4, "nitrogen": 0}, "what": "one periodic stack of amorphous La₀.₆Hf₀.₄O₁.₇ and GaN(0001), with two interfaces", "formula": "Ga120Hf15La22H18N120O72", "method": "Quenched from the melt with the learned potential PET-MAD, and partly relaxed in r²SCAN with the channel's inner planes held. The barriers use this stack's line-up, HSE06 edges for the channel, and dielectric-dependent PBE0 edges for the vibrating glass. The channel is two mirrored halves, whose backs are capped with hydrogen and face each other across a gap.", "check_against_measurements": {"summary": "Barriers for holes were compared with 18 photoemission values from three groups, mostly of simple oxides on GaN. A change of insulator within one group's values was 0.63 eV off, against 1.03 eV for predicting no change, but among the metal oxides alone it was hardly better than predicting no change. Barriers for electrons failed the same check (1.6 eV off, no better than no change), and oxynitrides, the interface's own dipole and the other properties are unchecked.", "properties": {"barrier for holes": {"bar": "missed, with an error in a change of 0.63 eV, where 0.5 was allowed and predicting no change gives 1.03", "least_change_taken_as_resolved": "0.65 eV"}}, "failed": {"barrier for electrons": "an error in a change of 1.63 eV, against a bar of 0.50 and 1.60 for predicting no change"}}, "known_limit": "Against 12 measured cases on GaN and SiC, ten of this method's conduction edges were within about 0.8 eV, as often high as low. MgO's was about 3 eV too low, and that of an oxide of Al and Ti 1.5 eV too high. So a change in the barrier for electrons between insulators was no better than predicting none.", "caveats": ["By our own rule, a cell is partly crystallised if its cations' strongest Bragg peak is over half a perfect crystal's. Glassy ones have 0.15 to 0.4 of it, and some lie between.", "The hybrid's gaps of these glasses can miss those of real films by about 2 eV either way. Silica's is 9.9 eV against a measured 8.9 (Afanas'ev and Stesmans, 2000), and MgO's barriers on GaN are 2.3 eV for holes and 0.1 for electrons, against a measured 1.2 and 2.8 (Supardan and colleagues, 2019)."], "against_photoemission": "This very pair wasn't compared. In the check's La₂O₃ on GaN, the barrier for holes is 0.97 eV below one group's measured value. This design may miss by another amount.", "quench_ps": 13.8, "partly_crystallised": false, "strongest_bragg_peak_of_the_cations": 0.259, "barriers_ev": {"electrons": 1.876, "holes": 0.638}, "r2scan_gap_at_one_k_point_ev": 2.389, "largest_force_left_ev_angstrom": 0.302, "structure_from_learned_potential": {"lattice_angstrom": [[9.567, 5.524, 0.0], [-9.567, 5.524, 0.0], [0.0, 0.0, 46.358]], "sites_fractional": [["Ga", 0.996, 0.4943, 0.6094], ["Ga", 0.1697, 0.8297, 0.6075], ["Ga", 0.9976, 0.9961, 0.6083], ["Ga", 0.1608, 0.3234, 0.6045], ["Ga", 0.3289, 0.6506, 0.6057], ["Ga", 0.329, 0.1629, 0.604], ["Ga", 0.5001, 0.5, 0.5957], ["Ga", 0.6597, 0.8337, 0.6075], ["Ga", 0.4963, 0.0036, 0.6017], ["Ga", 0.6674, 0.339, 0.6062], ["Ga", 0.8326, 0.6663, 0.6079], ["Ga", 0.8302, 0.1653, 0.5973], ["N", 0.1641, 0.6584, 0.5933], ["N", 0.3275, 0.9975, 0.5898], ["N", 0.1603, 0.1582, 0.591], ["N", 0.3274, 0.4886, 0.5892], ["N", 0.4932, 0.83, 0.592], ["N", 0.4991, 0.3313, 0.5903], ["N", 0.6666, 0.6706, 0.5919], ["N", 0.83, 0.9963, 0.5922], ["N", 0.667, 0.1722, 0.5905], ["N", 0.8338, 0.5015, 0.5924], ["N", 0.0001, 0.831, 0.5934], ["N", 0.9986, 0.332, 0.5911], ["Ga", 0.1659, 0.6659, 0.5505], ["Ga", 0.331, 0.9987, 0.5486], ["Ga", 0.1654, 0.1648, 0.5493], ["Ga", 0.3308, 0.499, 0.5474], ["Ga", 0.499, 0.8321, 0.5496], ["Ga", 0.4999, 0.3308, 0.5479], ["Ga", 0.67, 0.6698, 0.5487], ["Ga", 0.8338, 0.9977, 0.549], ["Ga", 0.6656, 0.1679, 0.5479], ["Ga", 0.8343, 0.5009, 0.5503], ["Ga", 0.0009, 0.8333, 0.5507], ["Ga", 0.0016, 0.3359, 0.5486], ["N", 0.0, 0.5, 0.5354], ["N", 0.1667, 0.8333, 0.5354], ["N", 0.0, 0.0, 0.5354], ["N", 0.1667, 0.3333, 0.5354], ["N", 0.3333, 0.6667, 0.5354], ["N", 0.3333, 0.1667, 0.5354], ["N", 0.5, 0.5, 0.5354], ["N", 0.6667, 0.8333, 0.5354], ["N", 0.5, 0.0, 0.5354], ["N", 0.6667, 0.3333, 0.5354], ["N", 0.8333, 0.6667, 0.5354], ["N", 0.8333, 0.1667, 0.5354], ["Ga", 0.0, 0.5, 0.4932], ["Ga", 0.1667, 0.8333, 0.4932], ["Ga", 0.0, 0.0, 0.4932], ["Ga", 0.1667, 0.3333, 0.4932], ["Ga", 0.3333, 0.6667, 0.4932], ["Ga", 0.3333, 0.1667, 0.4932], ["Ga", 0.5, 0.5, 0.4932], ["Ga", 0.6667, 0.8333, 0.4932], ["Ga", 0.5, 0.0, 0.4932], ["Ga", 0.6667, 0.3333, 0.4932], ["Ga", 0.8333, 0.6667, 0.4932], ["Ga", 0.8333, 0.1667, 0.4932], ["N", 0.1667, 0.6667, 0.4794], ["N", 0.3333, 1.0, 0.4794], ["N", 0.1667, 0.1667, 0.4794], ["N", 0.3333, 0.5, 0.4794], ["N", 0.5, 0.8333, 0.4794], ["N", 0.5, 0.3333, 0.4794], ["N", 0.6667, 0.6667, 0.4794], ["N", 0.8333, 1.0, 0.4794], ["N", 0.6667, 0.1667, 0.4794], ["N", 0.8333, 0.5, 0.4794], ["N", 0.0, 0.8333, 0.4794], ["N", 1.0, 0.3333, 0.4794], ["Ga", 0.1667, 0.6667, 0.4372], ["Ga", 0.3333, 1.0, 0.4372], ["Ga", 0.1667, 0.1667, 0.4372], ["Ga", 0.3333, 0.5, 0.4372], ["Ga", 0.5, 0.8333, 0.4372], ["Ga", 0.5, 0.3333, 0.4372], ["Ga", 0.6667, 0.6667, 0.4372], ["Ga", 0.8333, 1.0, 0.4372], ["Ga", 0.6667, 0.1667, 0.4372], ["Ga", 0.8333, 0.5, 0.4372], ["Ga", 0.0, 0.8333, 0.4372], ["Ga", 1.0, 0.3333, 0.4372], ["N", 0.0, 0.5, 0.4234], ["N", 0.1667, 0.8333, 0.4234], ["N", 0.0, 0.0, 0.4234], ["N", 0.1667, 0.3333, 0.4234], ["N", 0.3333, 0.6667, 0.4234], ["N", 0.3333, 0.1667, 0.4234], ["N", 0.5, 0.5, 0.4234], ["N", 0.6667, 0.8333, 0.4234], ["N", 0.5, 0.0, 0.4234], ["N", 0.6667, 0.3333, 0.4234], ["N", 0.8333, 0.6667, 0.4234], ["N", 0.8333, 0.1667, 0.4234], ["Ga", 0.0, 0.5, 0.3811], ["Ga", 0.1667, 0.8333, 0.3811], ["Ga", 0.0, 0.0, 0.3811], ["Ga", 0.1667, 0.3333, 0.3811], ["Ga", 0.3333, 0.6667, 0.3811], ["Ga", 0.3333, 0.1667, 0.3811], ["Ga", 0.5, 0.5, 0.3811], ["Ga", 0.6667, 0.8333, 0.3811], ["Ga", 0.5, 0.0, 0.3811], ["Ga", 0.6667, 0.3333, 0.3811], ["Ga", 0.8333, 0.6667, 0.3811], ["Ga", 0.8333, 0.1667, 0.3811], ["N", 0.1667, 0.6667, 0.3673], ["N", 0.3333, 1.0, 0.3673], ["N", 0.1667, 0.1667, 0.3673], ["N", 0.3333, 0.5, 0.3673], ["N", 0.5, 0.8333, 0.3673], ["N", 0.5, 0.3333, 0.3673], ["N", 0.6667, 0.6667, 0.3673], ["N", 0.8333, 1.0, 0.3673], ["N", 0.6667, 0.1667, 0.3673], ["N", 0.8333, 0.5, 0.3673], ["N", 0.0, 0.8333, 0.3673], ["N", 1.0, 0.3333, 0.3673], ["H", 0.3333, 1.0, 0.3453], ["H", 0.1667, 0.1667, 0.3453], ["H", 0.3333, 0.5, 0.3453], ["H", 0.5, 0.8333, 0.3453], ["H", 0.6667, 0.6667, 0.3453], ["H", 0.6667, 0.1667, 0.3453], ["H", 0.8333, 0.5, 0.3453], ["H", 0.0, 0.8333, 0.3453], ["H", 1.0, 0.3333, 0.3453], ["Ga", 0.0006, 0.4984, 0.0005], ["Ga", 0.1742, 0.8274, 0.0003], ["Ga", 0.0023, 0.9965, 0.0027], ["Ga", 0.1598, 0.3246, 0.0021], ["Ga", 0.34, 0.6647, 0.9994], ["Ga", 0.3298, 0.1604, 0.9975], ["Ga", 0.497, 0.4906, 0.9991], ["Ga", 0.6691, 0.84, 0.9987], ["Ga", 0.4996, 0.9995, 0.9974], ["Ga", 0.6736, 0.3342, 0.9985], ["Ga", 0.8429, 0.6639, 0.9991], ["Ga", 0.8329, 0.1673, 0.0107], ["N", 0.1707, 0.6602, 0.0142], ["N", 0.3355, 0.9986, 0.0133], ["N", 0.1685, 0.1627, 0.015], ["N", 0.3321, 0.494, 0.0133], ["N", 0.5022, 0.8348, 0.0132], ["N", 0.5018, 0.3266, 0.0124], ["N", 0.67, 0.6674, 0.0106], ["N", 0.8345, 0.9997, 0.0154], ["N", 0.6642, 0.1649, 0.0142], ["N", 0.8351, 0.4978, 0.0144], ["N", 0.0055, 0.8291, 0.014], ["N", 0.9992, 0.3347, 0.0161], ["Ga", 0.1676, 0.6662, 0.056], ["Ga", 0.3336, 0.0004, 0.0553], ["Ga", 0.1681, 0.1662, 0.0565], ["Ga", 0.3339, 0.5001, 0.0558], ["Ga", 0.5001, 0.834, 0.0554], ["Ga", 0.4998, 0.3319, 0.0551], ["Ga", 0.6672, 0.6665, 0.0547], ["Ga", 0.8331, 0.9974, 0.0577], ["Ga", 0.6628, 0.1664, 0.0569], ["Ga", 0.8333, 0.4996, 0.0561], ["Ga", 0.0009, 0.8317, 0.0561], ["Ga", 0.0024, 0.3363, 0.058], ["N", 0.0, 0.5, 0.0698], ["N", 0.1667, 0.8333, 0.0698], ["N", 0.0, 0.0, 0.0698], ["N", 0.1667, 0.3333, 0.0698], ["N", 0.3333, 0.6667, 0.0698], ["N", 0.3333, 0.1667, 0.0698], ["N", 0.5, 0.5, 0.0698], ["N", 0.6667, 0.8333, 0.0698], ["N", 0.5, 0.0, 0.0698], ["N", 0.6667, 0.3333, 0.0698], ["N", 0.8333, 0.6667, 0.0698], ["N", 0.8333, 0.1667, 0.0698], ["Ga", 0.0, 0.5, 0.112], ["Ga", 0.1667, 0.8333, 0.112], ["Ga", 0.0, 0.0, 0.112], ["Ga", 0.1667, 0.3333, 0.112], ["Ga", 0.3333, 0.6667, 0.112], ["Ga", 0.3333, 0.1667, 0.112], ["Ga", 0.5, 0.5, 0.112], ["Ga", 0.6667, 0.8333, 0.112], ["Ga", 0.5, 0.0, 0.112], ["Ga", 0.6667, 0.3333, 0.112], ["Ga", 0.8333, 0.6667, 0.112], ["Ga", 0.8333, 0.1667, 0.112], ["N", 0.1667, 0.6667, 0.1259], ["N", 0.3333, 1.0, 0.1259], ["N", 0.1667, 0.1667, 0.1259], ["N", 0.3333, 0.5, 0.1259], ["N", 0.5, 0.8333, 0.1259], ["N", 0.5, 0.3333, 0.1259], ["N", 0.6667, 0.6667, 0.1259], ["N", 0.8333, 1.0, 0.1259], ["N", 0.6667, 0.1667, 0.1259], ["N", 0.8333, 0.5, 0.1259], ["N", 0.0, 0.8333, 0.1259], ["N", 1.0, 0.3333, 0.1259], ["Ga", 0.1667, 0.6667, 0.1681], ["Ga", 0.3333, 1.0, 0.1681], ["Ga", 0.1667, 0.1667, 0.1681], ["Ga", 0.3333, 0.5, 0.1681], ["Ga", 0.5, 0.8333, 0.1681], ["Ga", 0.5, 0.3333, 0.1681], ["Ga", 0.6667, 0.6667, 0.1681], ["Ga", 0.8333, 1.0, 0.1681], ["Ga", 0.6667, 0.1667, 0.1681], ["Ga", 0.8333, 0.5, 0.1681], ["Ga", 0.0, 0.8333, 0.1681], ["Ga", 1.0, 0.3333, 0.1681], ["N", 0.0, 0.5, 0.1819], ["N", 0.1667, 0.8333, 0.1819], ["N", 0.0, 0.0, 0.1819], ["N", 0.1667, 0.3333, 0.1819], ["N", 0.3333, 0.6667, 0.1819], ["N", 0.3333, 0.1667, 0.1819], ["N", 0.5, 0.5, 0.1819], ["N", 0.6667, 0.8333, 0.1819], ["N", 0.5, 0.0, 0.1819], ["N", 0.6667, 0.3333, 0.1819], ["N", 0.8333, 0.6667, 0.1819], ["N", 0.8333, 0.1667, 0.1819], ["Ga", 0.0, 0.5, 0.2241], ["Ga", 0.1667, 0.8333, 0.2241], ["Ga", 0.0, 0.0, 0.2241], ["Ga", 0.1667, 0.3333, 0.2241], ["Ga", 0.3333, 0.6667, 0.2241], ["Ga", 0.3333, 0.1667, 0.2241], ["Ga", 0.5, 0.5, 0.2241], ["Ga", 0.6667, 0.8333, 0.2241], ["Ga", 0.5, 0.0, 0.2241], ["Ga", 0.6667, 0.3333, 0.2241], ["Ga", 0.8333, 0.6667, 0.2241], ["Ga", 0.8333, 0.1667, 0.2241], ["N", 0.1667, 0.6667, 0.2379], ["N", 0.3333, 1.0, 0.2379], ["N", 0.1667, 0.1667, 0.2379], ["N", 0.3333, 0.5, 0.2379], ["N", 0.5, 0.8333, 0.2379], ["N", 0.5, 0.3333, 0.2379], ["N", 0.6667, 0.6667, 0.2379], ["N", 0.8333, 1.0, 0.2379], ["N", 0.6667, 0.1667, 0.2379], ["N", 0.8333, 0.5, 0.2379], ["N", 0.0, 0.8333, 0.2379], ["N", 1.0, 0.3333, 0.2379], ["H", 0.3333, 1.0, 0.2599], ["H", 0.1667, 0.1667, 0.2599], ["H", 0.3333, 0.5, 0.2599], ["H", 0.5, 0.8333, 0.2599], ["H", 0.6667, 0.6667, 0.2599], ["H", 0.6667, 0.1667, 0.2599], ["H", 0.8333, 0.5, 0.2599], ["H", 0.0, 0.8333, 0.2599], ["H", 1.0, 0.3333, 0.2599], ["O", 0.6441, 0.3514, 0.6455], ["La", 0.8297, 0.5433, 0.8296], ["O", 0.3596, 0.6122, 0.643], ["La", 0.1454, 0.9641, 0.6778], ["O", 0.5665, 0.0828, 0.895], ["Hf", 0.8941, 0.113, 0.8152], ["O", 0.6058, 0.3691, 0.8413], ["O", 0.9606, 0.4414, 0.712], ["O", 0.8504, 0.3384, 0.8988], ["O", 0.0765, 0.1364, 0.913], ["O", 0.6334, 0.9081, 0.7163], ["O", 0.7092, 0.9646, 0.7843], ["La", 0.8642, 0.3768, 0.762], ["O", 0.446, 0.4719, 0.8175], ["O", 0.2038, 0.8414, 0.6464], ["O", 0.3023, 0.6946, 0.704], ["La", 0.5073, 0.4707, 0.8703], ["La", 0.9639, 0.1994, 0.6749], ["O", 0.761, 0.0022, 0.8957], ["O", 0.4906, 0.6186, 0.7642], ["O", 0.4996, 0.0392, 0.64], ["La", 0.6477, 0.7307, 0.804], ["O", 0.1881, 0.806, 0.9611], ["O", 0.6987, 0.5644, 0.7895], ["O", 0.6158, 0.2732, 0.7067], ["La", 0.2752, 0.3514, 0.9321], ["O", 0.9737, 0.291, 0.7927], ["O", 0.787, 0.5376, 0.7358], ["Hf", 0.7517, 0.1573, 0.8757], ["O", 0.5716, 0.5675, 0.7001], ["O", 0.8382, 0.9298, 0.8369], ["O", 0.3544, 0.2031, 0.6954], ["O", 0.2191, 0.5688, 0.8229], ["O", 0.6814, 0.8736, 0.959], ["Hf", 0.8255, 0.9848, 0.7444], ["O", 0.9631, 0.9694, 0.9644], ["O", 0.3809, 0.2643, 0.8973], ["O", 0.3548, 0.6696, 0.9592], ["La", 0.8354, 0.5021, 0.6794], ["O", 0.8761, 0.8199, 0.9067], ["Hf", 0.163, 0.0473, 0.7884], ["La", 0.9664, 0.7506, 0.7499], ["O", 0.1536, 0.3058, 0.6433], ["O", 0.6864, 0.483, 0.9107], ["O", 0.3042, 0.7589, 0.903], ["O", 0.984, 0.9948, 0.6481], ["La", 0.5248, 0.8826, 0.9239], ["O", 0.1199, 0.1684, 0.8159], ["La", 0.6777, 0.667, 0.9396], ["La", 0.5206, 0.0474, 0.804], ["La", 0.4269, 0.8284, 0.6642], ["O", 0.1838, 0.3564, 0.7007], ["O", 0.2241, 0.0329, 0.7474], ["La", 0.1631, 0.1507, 0.8673], ["O", 0.7366, 0.1531, 0.6747], ["O", 0.0032, 0.4972, 0.9605], ["O", 0.9573, 0.2153, 0.8559], ["Hf", 0.1956, 0.8023, 0.8752], ["O", 0.4752, 0.3478, 0.755], ["O", 0.0332, 0.6506, 0.9104], ["O", 0.9808, 0.7653, 0.7008], ["O", 0.3441, 0.184, 0.6432], ["Hf", 0.1802, 0.7206, 0.81], ["O", 0.0985, 0.2789, 0.9651], ["O", 0.9669, 0.4545, 0.6475], ["O", 0.8287, 0.1684, 0.7354], ["O", 0.3462, 0.8268, 0.7847], ["La", 0.4336, 0.7795, 0.7459], ["O", 0.5248, 0.0728, 0.7509], ["Hf", 0.7693, 0.831, 0.8756], ["O", 0.1926, 0.536, 0.7556], ["O", 0.5163, 0.0271, 0.9584], ["Hf", 0.6508, 0.103, 0.7129], ["Hf", 0.1794, 0.6353, 0.9382], ["O", 0.4339, 0.0109, 0.6968], ["La", 0.9054, 0.1114, 0.9409], ["O", 0.9745, 0.0149, 0.7728], ["Hf", 0.6141, 0.5543, 0.7411], ["La", 0.2326, 0.4196, 0.7935], ["La", 0.0991, 0.4512, 0.87], ["Hf", 0.5018, 0.1812, 0.667], ["O", 0.8595, 0.6487, 0.9589], ["O", 0.1768, 0.9582, 0.8868], ["O", 0.3111, 0.8718, 0.8401], ["La", 0.769, 0.797, 0.6798], ["O", 0.7236, 0.6644, 0.8487], ["O", 0.6745, 0.2985, 0.7921], ["O", 0.8134, 0.6637, 0.6469], ["O", 0.0953, 0.8586, 0.8008], ["O", 0.7132, 0.1113, 0.8338], ["Hf", 0.8507, 0.4873, 0.9298], ["La", 0.3597, 0.4067, 0.6688], ["O", 0.761, 0.7703, 0.7459], ["O", 0.9294, 0.0084, 0.7067], ["La", 0.5105, 0.2123, 0.9288], ["O", 0.9902, 0.5929, 0.7884], ["O", 0.7114, 0.3415, 0.9593], ["La", 0.0876, 0.9129, 0.9345], ["O", 0.263, 0.3894, 0.87], ["O", 0.1604, 0.4697, 0.9167], ["O", 0.5831, 0.7073, 0.8945], ["O", 0.6494, 0.8472, 0.6464], ["Hf", 0.157, 0.5072, 0.715], ["O", 0.0545, 0.6502, 0.8494], ["Hf", 0.4206, 0.1661, 0.7333], ["O", 0.3694, 0.1553, 0.8015], ["O", 0.4874, 0.4716, 0.9595], ["O", 0.3054, 0.148, 0.958], ["Hf", 0.5291, 0.3582, 0.8008]]}, "structure_after_r2scan": {"lattice_angstrom": [[9.567, 5.524, 0.0], [-9.567, 5.524, 0.0], [0.0, 0.0, 46.358]], "sites_fractional": [["Ga", 0.9979, 0.4956, 0.609], ["Ga", 0.1719, 0.8321, 0.6076], ["Ga", 0.9996, 0.9966, 0.6069], ["Ga", 0.1653, 0.3248, 0.6048], ["Ga", 0.331, 0.652, 0.6057], ["Ga", 0.3326, 0.1644, 0.6043], ["Ga", 0.5022, 0.5018, 0.5959], ["Ga", 0.6601, 0.8353, 0.6075], ["Ga", 0.4986, 0.005, 0.602], ["Ga", 0.6704, 0.3413, 0.6062], ["Ga", 0.8351, 0.6682, 0.6076], ["Ga", 0.8315, 0.1659, 0.5983], ["N", 0.1663, 0.6603, 0.5932], ["N", 0.3305, 0.9994, 0.5897], ["N", 0.1644, 0.1602, 0.5907], ["N", 0.3296, 0.4906, 0.5891], ["N", 0.4939, 0.8313, 0.5917], ["N", 0.5019, 0.3336, 0.5903], ["N", 0.6683, 0.6723, 0.5917], ["N", 0.8309, 0.9973, 0.5917], ["N", 0.669, 0.1738, 0.5905], ["N", 0.8361, 0.503, 0.5921], ["N", 0.0026, 0.8314, 0.5925], ["N", 0.0012, 0.3319, 0.5913], ["Ga", 0.166, 0.6662, 0.5508], ["Ga", 0.3313, 0.9989, 0.5488], ["Ga", 0.166, 0.1652, 0.5494], ["Ga", 0.331, 0.4992, 0.5477], ["Ga", 0.4989, 0.8324, 0.5497], ["Ga", 0.5001, 0.331, 0.5482], ["Ga", 0.6703, 0.6702, 0.549], ["Ga", 0.8337, 0.9981, 0.5492], ["Ga", 0.666, 0.1681, 0.5483], ["Ga", 0.8346, 0.5011, 0.5503], ["Ga", 0.0013, 0.8331, 0.5506], ["Ga", 0.0018, 0.3356, 0.549], ["N", 0.0, 0.5, 0.5354], ["N", 0.1667, 0.8333, 0.5354], ["N", 0.0, 0.0, 0.5354], ["N", 0.1667, 0.3333, 0.5354], ["N", 0.3333, 0.6667, 0.5354], ["N", 0.3333, 0.1667, 0.5354], ["N", 0.5, 0.5, 0.5354], ["N", 0.6667, 0.8333, 0.5354], ["N", 0.5, 0.0, 0.5354], ["N", 0.6667, 0.3333, 0.5354], ["N", 0.8333, 0.6667, 0.5354], ["N", 0.8333, 0.1667, 0.5354], ["Ga", 0.0, 0.5, 0.4932], ["Ga", 0.1667, 0.8333, 0.4932], ["Ga", 0.0, 0.0, 0.4932], ["Ga", 0.1667, 0.3333, 0.4932], ["Ga", 0.3333, 0.6667, 0.4932], ["Ga", 0.3333, 0.1667, 0.4932], ["Ga", 0.5, 0.5, 0.4932], ["Ga", 0.6667, 0.8333, 0.4932], ["Ga", 0.5, 0.0, 0.4932], ["Ga", 0.6667, 0.3333, 0.4932], ["Ga", 0.8333, 0.6667, 0.4932], ["Ga", 0.8333, 0.1667, 0.4932], ["N", 0.1667, 0.6667, 0.4794], ["N", 0.3333, 1.0, 0.4794], ["N", 0.1667, 0.1667, 0.4794], ["N", 0.3333, 0.5, 0.4794], ["N", 0.5, 0.8333, 0.4794], ["N", 0.5, 0.3333, 0.4794], ["N", 0.6667, 0.6667, 0.4794], ["N", 0.8333, 1.0, 0.4794], ["N", 0.6667, 0.1667, 0.4794], ["N", 0.8333, 0.5, 0.4794], ["N", 0.0, 0.8333, 0.4794], ["N", 1.0, 0.3333, 0.4794], ["Ga", 0.1667, 0.6667, 0.4372], ["Ga", 0.3333, 1.0, 0.4372], ["Ga", 0.1667, 0.1667, 0.4372], ["Ga", 0.3333, 0.5, 0.4372], ["Ga", 0.5, 0.8333, 0.4372], ["Ga", 0.5, 0.3333, 0.4372], ["Ga", 0.6667, 0.6667, 0.4372], ["Ga", 0.8333, 1.0, 0.4372], ["Ga", 0.6667, 0.1667, 0.4372], ["Ga", 0.8333, 0.5, 0.4372], ["Ga", 0.0, 0.8333, 0.4372], ["Ga", 1.0, 0.3333, 0.4372], ["N", 0.0, 0.5, 0.4234], ["N", 0.1667, 0.8333, 0.4234], ["N", 0.0, 0.0, 0.4234], ["N", 0.1667, 0.3333, 0.4234], ["N", 0.3333, 0.6667, 0.4234], ["N", 0.3333, 0.1667, 0.4234], ["N", 0.5, 0.5, 0.4234], ["N", 0.6667, 0.8333, 0.4234], ["N", 0.5, 0.0, 0.4234], ["N", 0.6667, 0.3333, 0.4234], ["N", 0.8333, 0.6667, 0.4234], ["N", 0.8333, 0.1667, 0.4234], ["Ga", 0.0, 0.5, 0.3811], ["Ga", 0.1667, 0.8333, 0.3811], ["Ga", 0.0, 0.0, 0.3811], ["Ga", 0.1667, 0.3333, 0.3811], ["Ga", 0.3333, 0.6667, 0.3811], ["Ga", 0.3333, 0.1667, 0.3811], ["Ga", 0.5, 0.5, 0.3811], ["Ga", 0.6667, 0.8333, 0.3811], ["Ga", 0.5, 0.0, 0.3811], ["Ga", 0.6667, 0.3333, 0.3811], ["Ga", 0.8333, 0.6667, 0.3811], ["Ga", 0.8333, 0.1667, 0.3811], ["N", 0.1667, 0.6667, 0.3673], ["N", 0.3333, 1.0, 0.3673], ["N", 0.1667, 0.1667, 0.3673], ["N", 0.3333, 0.5, 0.3673], ["N", 0.5, 0.8333, 0.3673], ["N", 0.5, 0.3333, 0.3673], ["N", 0.6667, 0.6667, 0.3673], ["N", 0.8333, 1.0, 0.3673], ["N", 0.6667, 0.1667, 0.3673], ["N", 0.8333, 0.5, 0.3673], ["N", 0.0, 0.8333, 0.3673], ["N", 1.0, 0.3333, 0.3673], ["H", 0.3333, 1.0, 0.3453], ["H", 0.1667, 0.1667, 0.3453], ["H", 0.3333, 0.5, 0.3453], ["H", 0.5, 0.8333, 0.3453], ["H", 0.6667, 0.6667, 0.3453], ["H", 0.6667, 0.1667, 0.3453], ["H", 0.8333, 0.5, 0.3453], ["H", 0.0, 0.8333, 0.3453], ["H", 1.0, 0.3333, 0.3453], ["Ga", 0.9995, 0.5015, 0.0004], ["Ga", 0.1726, 0.8308, 1.0], ["Ga", 0.0013, 0.9999, 0.0025], ["Ga", 0.1578, 0.3279, 0.0028], ["Ga", 0.338, 0.6678, 0.9993], ["Ga", 0.3287, 0.1634, 0.9974], ["Ga", 0.4964, 0.4934, 0.9995], ["Ga", 0.6675, 0.8428, 0.9988], ["Ga", 0.4992, 0.0044, 0.9976], ["Ga", 0.6717, 0.3371, 0.9987], ["Ga", 0.8411, 0.6676, 0.9988], ["Ga", 0.8334, 0.1707, 0.0108], ["N", 0.1695, 0.6638, 0.0142], ["N", 0.3339, 0.0013, 0.0134], ["N", 0.1675, 0.1657, 0.0151], ["N", 0.3312, 0.4972, 0.0135], ["N", 0.5005, 0.8379, 0.0133], ["N", 0.5004, 0.3288, 0.0129], ["N", 0.6688, 0.6702, 0.011], ["N", 0.8335, 0.0024, 0.0156], ["N", 0.6648, 0.1685, 0.0143], ["N", 0.8344, 0.5015, 0.0144], ["N", 0.0045, 0.8324, 0.014], ["N", 0.9982, 0.3389, 0.0168], ["Ga", 0.1675, 0.6666, 0.0558], ["Ga", 0.3332, 0.0005, 0.0551], ["Ga", 0.1681, 0.1664, 0.0564], ["Ga", 0.3338, 0.5006, 0.0557], ["Ga", 0.4997, 0.8343, 0.0553], ["Ga", 0.4994, 0.332, 0.055], ["Ga", 0.6672, 0.667, 0.0545], ["Ga", 0.833, 0.9977, 0.0575], ["Ga", 0.6626, 0.1667, 0.0567], ["Ga", 0.8333, 0.5002, 0.0559], ["Ga", 0.0009, 0.832, 0.0558], ["Ga", 0.0021, 0.3368, 0.0582], ["N", 0.0, 0.5, 0.0698], ["N", 0.1667, 0.8333, 0.0698], ["N", 0.0, 0.0, 0.0698], ["N", 0.1667, 0.3333, 0.0698], ["N", 0.3333, 0.6667, 0.0698], ["N", 0.3333, 0.1667, 0.0698], ["N", 0.5, 0.5, 0.0698], ["N", 0.6667, 0.8333, 0.0698], ["N", 0.5, 0.0, 0.0698], ["N", 0.6667, 0.3333, 0.0698], ["N", 0.8333, 0.6667, 0.0698], ["N", 0.8333, 0.1667, 0.0698], ["Ga", 0.0, 0.5, 0.112], ["Ga", 0.1667, 0.8333, 0.112], ["Ga", 0.0, 0.0, 0.112], ["Ga", 0.1667, 0.3333, 0.112], ["Ga", 0.3333, 0.6667, 0.112], ["Ga", 0.3333, 0.1667, 0.112], ["Ga", 0.5, 0.5, 0.112], ["Ga", 0.6667, 0.8333, 0.112], ["Ga", 0.5, 0.0, 0.112], ["Ga", 0.6667, 0.3333, 0.112], ["Ga", 0.8333, 0.6667, 0.112], ["Ga", 0.8333, 0.1667, 0.112], ["N", 0.1667, 0.6667, 0.1259], ["N", 0.3333, 1.0, 0.1259], ["N", 0.1667, 0.1667, 0.1259], ["N", 0.3333, 0.5, 0.1259], ["N", 0.5, 0.8333, 0.1259], ["N", 0.5, 0.3333, 0.1259], ["N", 0.6667, 0.6667, 0.1259], ["N", 0.8333, 1.0, 0.1259], ["N", 0.6667, 0.1667, 0.1259], ["N", 0.8333, 0.5, 0.1259], ["N", 0.0, 0.8333, 0.1259], ["N", 1.0, 0.3333, 0.1259], ["Ga", 0.1667, 0.6667, 0.1681], ["Ga", 0.3333, 1.0, 0.1681], ["Ga", 0.1667, 0.1667, 0.1681], ["Ga", 0.3333, 0.5, 0.1681], ["Ga", 0.5, 0.8333, 0.1681], ["Ga", 0.5, 0.3333, 0.1681], ["Ga", 0.6667, 0.6667, 0.1681], ["Ga", 0.8333, 1.0, 0.1681], ["Ga", 0.6667, 0.1667, 0.1681], ["Ga", 0.8333, 0.5, 0.1681], ["Ga", 0.0, 0.8333, 0.1681], ["Ga", 1.0, 0.3333, 0.1681], ["N", 0.0, 0.5, 0.1819], ["N", 0.1667, 0.8333, 0.1819], ["N", 0.0, 0.0, 0.1819], ["N", 0.1667, 0.3333, 0.1819], ["N", 0.3333, 0.6667, 0.1819], ["N", 0.3333, 0.1667, 0.1819], ["N", 0.5, 0.5, 0.1819], ["N", 0.6667, 0.8333, 0.1819], ["N", 0.5, 0.0, 0.1819], ["N", 0.6667, 0.3333, 0.1819], ["N", 0.8333, 0.6667, 0.1819], ["N", 0.8333, 0.1667, 0.1819], ["Ga", 0.0, 0.5, 0.2241], ["Ga", 0.1667, 0.8333, 0.2241], ["Ga", 0.0, 0.0, 0.2241], ["Ga", 0.1667, 0.3333, 0.2241], ["Ga", 0.3333, 0.6667, 0.2241], ["Ga", 0.3333, 0.1667, 0.2241], ["Ga", 0.5, 0.5, 0.2241], ["Ga", 0.6667, 0.8333, 0.2241], ["Ga", 0.5, 0.0, 0.2241], ["Ga", 0.6667, 0.3333, 0.2241], ["Ga", 0.8333, 0.6667, 0.2241], ["Ga", 0.8333, 0.1667, 0.2241], ["N", 0.1667, 0.6667, 0.2379], ["N", 0.3333, 1.0, 0.2379], ["N", 0.1667, 0.1667, 0.2379], ["N", 0.3333, 0.5, 0.2379], ["N", 0.5, 0.8333, 0.2379], ["N", 0.5, 0.3333, 0.2379], ["N", 0.6667, 0.6667, 0.2379], ["N", 0.8333, 1.0, 0.2379], ["N", 0.6667, 0.1667, 0.2379], ["N", 0.8333, 0.5, 0.2379], ["N", 0.0, 0.8333, 0.2379], ["N", 1.0, 0.3333, 0.2379], ["H", 0.3333, 1.0, 0.2599], ["H", 0.1667, 0.1667, 0.2599], ["H", 0.3333, 0.5, 0.2599], ["H", 0.5, 0.8333, 0.2599], ["H", 0.6667, 0.6667, 0.2599], ["H", 0.6667, 0.1667, 0.2599], ["H", 0.8333, 0.5, 0.2599], ["H", 0.0, 0.8333, 0.2599], ["H", 1.0, 0.3333, 0.2599], ["O", 0.6516, 0.3591, 0.6453], ["La", 0.8415, 0.6154, 0.8273], ["O", 0.3636, 0.617, 0.6429], ["La", 0.1543, 0.99, 0.6765], ["O", 0.55, 0.0928, 0.8947], ["Hf", 0.8832, 0.1165, 0.818], ["O", 0.6261, 0.4248, 0.8395], ["O", 0.9838, 0.4504, 0.7096], ["O", 0.837, 0.3381, 0.9025], ["O", 0.0672, 0.1445, 0.9132], ["O", 0.6576, 0.9343, 0.7167], ["O", 0.7622, 0.9804, 0.7852], ["La", 0.8806, 0.4006, 0.7636], ["O", 0.4462, 0.4966, 0.8137], ["O", 0.2114, 0.8504, 0.6461], ["O", 0.2944, 0.7092, 0.7063], ["La", 0.4918, 0.4914, 0.8672], ["La", 0.9853, 0.2471, 0.6752], ["O", 0.7485, 0.0155, 0.8978], ["O", 0.5091, 0.6653, 0.7555], ["O", 0.5075, 0.0416, 0.6401], ["La", 0.5926, 0.7385, 0.8014], ["O", 0.1823, 0.8105, 0.9609], ["O", 0.6974, 0.6059, 0.7863], ["O", 0.6351, 0.2909, 0.7066], ["La", 0.2689, 0.3567, 0.9343], ["O", 0.9566, 0.2991, 0.7984], ["O", 0.8023, 0.5548, 0.7352], ["Hf", 0.7388, 0.1662, 0.8768], ["O", 0.5914, 0.5767, 0.6967], ["O", 0.8993, 0.9831, 0.8471], ["O", 0.3734, 0.2134, 0.6954], ["O", 0.2218, 0.5937, 0.827], ["O", 0.6758, 0.8774, 0.9597], ["Hf", 0.8539, 0.0043, 0.7414], ["O", 0.9605, 0.9756, 0.9645], ["O", 0.3743, 0.2953, 0.897], ["O", 0.348, 0.6726, 0.9595], ["La", 0.8466, 0.519, 0.6801], ["O", 0.8655, 0.8221, 0.9056], ["Hf", 0.181, 0.0662, 0.7866], ["La", 0.9863, 0.7762, 0.747], ["O", 0.1698, 0.3128, 0.6435], ["O", 0.6814, 0.49, 0.9114], ["O", 0.3002, 0.7704, 0.9033], ["O", 0.9896, 0.9955, 0.646], ["La", 0.5177, 0.8915, 0.9251], ["O", 0.1016, 0.1637, 0.8118], ["La", 0.6693, 0.6692, 0.9389], ["La", 0.5182, 0.0735, 0.8058], ["La", 0.419, 0.8292, 0.6641], ["O", 0.212, 0.3811, 0.7018], ["O", 0.2674, 0.0408, 0.7487], ["La", 0.1419, 0.1528, 0.8666], ["O", 0.7495, 0.1757, 0.6733], ["O", 0.0012, 0.501, 0.9606], ["O", 0.9362, 0.2396, 0.8575], ["Hf", 0.2108, 0.8298, 0.8741], ["O", 0.4942, 0.3749, 0.7532], ["O", 0.0264, 0.6499, 0.9104], ["O", 0.9964, 0.7827, 0.6979], ["O", 0.3548, 0.1846, 0.6432], ["Hf", 0.1921, 0.7407, 0.8101], ["O", 0.0885, 0.2845, 0.9665], ["O", 0.971, 0.4549, 0.6468], ["O", 0.8566, 0.192, 0.7355], ["O", 0.381, 0.8342, 0.7888], ["La", 0.4457, 0.8377, 0.7423], ["O", 0.5559, 0.0994, 0.752], ["Hf", 0.763, 0.8536, 0.8766], ["O", 0.166, 0.5214, 0.7611], ["O", 0.515, 0.0397, 0.959], ["Hf", 0.6814, 0.1297, 0.7128], ["Hf", 0.174, 0.6406, 0.9376], ["O", 0.4611, 0.0219, 0.6983], ["La", 0.8977, 0.118, 0.9415], ["O", 0.0161, 0.0095, 0.7607], ["Hf", 0.6326, 0.5853, 0.7386], ["La", 0.2093, 0.4132, 0.8018], ["La", 0.085, 0.4685, 0.8704], ["Hf", 0.5177, 0.1874, 0.667], ["O", 0.857, 0.6575, 0.959], ["O", 0.1857, 0.9787, 0.8879], ["O", 0.3257, 0.9017, 0.8397], ["La", 0.7849, 0.8192, 0.6784], ["O", 0.6995, 0.7079, 0.8448], ["O", 0.6839, 0.3259, 0.7927], ["O", 0.8179, 0.6681, 0.6462], ["O", 0.1182, 0.8852, 0.802], ["O", 0.6872, 0.0785, 0.8361], ["Hf", 0.8443, 0.4924, 0.9303], ["La", 0.3804, 0.4198, 0.6693], ["O", 0.7862, 0.7938, 0.7356], ["O", 0.9508, 0.0409, 0.7022], ["La", 0.5043, 0.2283, 0.9276], ["O", 0.0006, 0.6236, 0.7886], ["O", 0.7036, 0.3476, 0.9597], ["La", 0.0777, 0.9136, 0.9338], ["O", 0.2403, 0.3886, 0.8578], ["O", 0.1703, 0.4829, 0.915], ["O", 0.574, 0.7178, 0.8966], ["O", 0.6463, 0.8517, 0.646], ["Hf", 0.1748, 0.5186, 0.7198], ["O", 0.0609, 0.6836, 0.849], ["Hf", 0.4496, 0.193, 0.7333], ["O", 0.382, 0.1928, 0.8025], ["O", 0.4837, 0.4734, 0.9603], ["O", 0.3013, 0.154, 0.9581], ["Hf", 0.5461, 0.3938, 0.7985]]}, "definitions": "The barrier for holes is the channel's valence edge less the insulator's, and that for electrons is the insulator's conduction edge less the channel's. By our own rule, the glass's valence edge passes over one filled level for every 20 anions, which in oxides usually puts it 0.2 to 0.7 eV under the highest, and with nitrogen can put it further. Its conduction edge passes over up to as many empty levels that are spread over fewer than ten atoms.", "run_times": ["r²SCAN and HSE06 on the channel's crystal (4 atoms): 11 s on 16 vCPUs (Intel Xeon).", "melt, quench and vibrations of the glass with PET-MAD, 6 runs (100 atoms): 1,805 to 3,463 s each on 4 vCPUs (AMD EPYC).", "r²SCAN relaxation of the glass in the DFT code, 6 runs (100 atoms): 272 to 474 s each on 16 vCPUs (AMD EPYC, Intel Xeon).", "levels of the glass in the DFT code, once with HSE06 and twice with dielectric-dependent PBE0, 6 runs (100 atoms): 453 to 999 s each on 16 vCPUs (AMD EPYC, Intel Xeon).", "melt and quench of the insulator on the channel with PET-MAD, 10 runs (277 atoms): 908 to 1,810 s each on 16 vCPUs (AMD EPYC, Intel Xeon).", "r²SCAN relaxation of the stack in the DFT code, 10 runs (367 atoms): 410 to 1,238 s each on 16 vCPUs (AMD EPYC, Intel Xeon)."]}